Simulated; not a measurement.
{"formula": "Sr2ZrF8", "space_group": "I-42m", "property": "electronic permittivity and Born charges", "method": {"name": "HSE06 perturbation theory, with the ions held, on the structure from r²SCAN", "program": "dft", "known_error": "In our tests of HSE06 on 19 crystals without moments, the electronic permittivity was typically 2% from the measured one, and at worst 35% too low."}, "notes": ["The indices and the reflectance, at normal incidence, hold well below the gap and above the vibrations, and the polarisability is by Clausius and Mossotti's relation. A single permittivity is a mean over directions, and the single index and the reflectance follow from the mean electronic permittivity. The principal indices are listed lowest first, and the birefringence is their spread.", "Tensors have x along a and y in the plane of a and b, and a Born tensor is that of the atom at its site's listed position, with a row for each direction of the field. An element's sites are numbered in the structure's order.", "The remaining notes are on the crystal's structure and ground state.", "The gap of a halide in r²SCAN is typically 25 to 35% too narrow, by our tests."], "caution": "Some of these results are doubtful; see the notes after them.", "values": {"electronic_permittivity": 2.15, "refractive_index": 1.47, "principal_refractive_indices": [1.463, 1.463, 1.477], "birefringence": 0.014, "reflectance_below_the_gap": 0.036, "electronic_polarisability_Å3_per_formula_unit": 11.4, "electronic_permittivity_tensor": [[2.14, 0, 0], [0, 2.14, 0], [0, 0, 2.18]], "born_charges_e": [{"site": "Sr", "mean": 2.51, "tensor": [[2.44, 0.05, 0], [0.05, 2.44, 0], [0, 0, 2.63]]}, {"site": "Zr", "mean": 4.6, "tensor": [[4.66, 0, 0], [0, 4.66, 0], [0, 0, 4.49]]}, {"site": "F1", "mean": -1.19, "tensor": [[-1.04, -0.35, -0.16], [-0.35, -1.04, -0.16], [-0.15, -0.15, -1.49]]}, {"site": "F2", "mean": -1.21, "tensor": [[-1.34, -0.68, -0.36], [-0.68, -1.34, -0.36], [-0.33, -0.33, -0.95]]}]}, "structure": {"cell": {"a": 5.42, "c": 11.668}, "sites": [["Sr", "4e", 0, 0, 0.3318], ["Zr", "2a", 0, 0, 0], ["F", "8i", 0.1708, 0.1708, 0.1572], ["F", "8i", 0.2473, 0.2473, 0.4493]], "relaxed_in": "r²SCAN", "starting_structure": "a calculated one, made by putting other elements into a structure from the Materials Project or the Crystallography Open Database and relaxing it with the learned potential PET-OMat"}, "ground_state": {"method": "r²SCAN", "program": "dft", "energy_above_hull_meV_per_atom": 62, "magnetic_order": "none"}, "notes_on_the_results": {"notes": ["The structure's stability wasn't tested in HSE06. In r²SCAN a vibration at Γ is imaginary, at 31i cm⁻¹."]}, "run_times": {"this_property": ["HSE06 single point (11 atoms, 16 k-points): 8 s on 16 vCPUs (AMD EPYC).", "HSE06 DFPT permittivity and Born charges with their ground state (11 atoms, 16 k-points, further k-points of its own for the field's response): 24 s on 16 vCPUs (Intel Xeon).", "Together these used 8.5 vCPU-minutes."]}}